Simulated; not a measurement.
{"formula": "SrAg2BS4", "space_group": "I-42m", "property": "electric field gradients and quadrupole couplings", "method": {"name": "r²SCAN", "program": "dft", "known_error": "In our tests on 74 crystals, 83 quadrupole couplings of various elements lay typically 10% from the measured ones, and within 25% four times in five, though small ones can be far off."}, "notes": ["The gradients are for atoms at rest. Vzz is the tensor's principal value of largest size. A coupling is the size of eQVzz/h, for the isotope's tabulated quadrupole moment Q (Stone, IAEA, INDC(NDS)-0833, 2021)."], "caution": "Some of these results are doubtful; see the notes after them.", "structure": {"cell": {"a": 6.524, "c": 7.339}, "sites": [["Ag", "4d", 0, 0.5, 0.25], ["Sr", "2a", 0, 0, 0], ["B", "2b", 0, 0, 0.5], ["S", "8i", 0.1756, 0.1756, 0.3569]], "relaxed_in": "r²SCAN", "starting_structure": "a calculated one from the Alexandria database"}, "values": {"sites": {"Ag": {"Vzz_1e21_V_per_m2": 8.53, "asymmetry": 0.0}, "Sr": {"Vzz_1e21_V_per_m2": -3.22, "asymmetry": 0.0, "isotope": "87Sr", "quadrupole_coupling_size_MHz": 23.7, "highest_NQR_line_MHz": 3.96}, "B": {"Vzz_1e21_V_per_m2": 0.21, "asymmetry": 0.0, "Vzz_axis": "along c", "isotope": "11B", "quadrupole_coupling_size_MHz": 0.209, "highest_NQR_line_MHz": 0.104}, "S": {"Vzz_1e21_V_per_m2": -11.3, "asymmetry": 0.18, "isotope": "33S", "quadrupole_coupling_size_MHz": 19.0, "highest_NQR_line_MHz": 9.57}}}, "ground_state": {"method": "r²SCAN", "program": "dft", "energy_above_hull_meV_per_atom": 3, "magnetic_order": "none"}, "notes_on_the_results": {"notes": ["By Löwdin's projections, B's p orbital along the axis of Vzz holds 0.75 electrons, and the two across it 0.78 each on average. These counts move charge from anions to cations, so they compare only between sites with like neighbours, and to about 0.03 electron. In our tests an imbalance of under 0.2 electron followed the gradient poorly.", "At Ag, Sr and S, a coarser mesh of k-points may change the gradient by up to a quarter, or by 0.04 × 10²¹ V/m² where it is small."]}, "run_times": {"this_property": ["r²SCAN single point with electric field gradients (8 atoms, 14×14×14 k-mesh): 13 s on 16 vCPUs (AMD EPYC).", "r²SCAN single point with electric field gradients (8 atoms, 11×11×11 k-mesh): 25 s on 4 vCPUs (AMD EPYC).", "r²SCAN single point (8 atoms, 576 k-points): 21 s on 4 vCPUs (AMD EPYC).", "Together these used 6.5 vCPU-minutes."]}}